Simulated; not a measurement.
{"formula": "RbZnF3", "space_group": "P6_3/mmc", "property": "lattice thermal conductivity", "of": {"temperature_K": 300}, "method": {"name": "the phonons' Boltzmann equation with three-phonon, four-phonon and isotope scattering, and wave-like tunnelling between branches, on forces from r²SCAN", "program": "The DFT code, phono3py 4.13 and FourPhonon 1.3, with our own scripts for the force constants", "known_error": "In our test of r²SCAN near 300 K on 7 crystals with such strongly damped phonons, it was typically a factor of 1.4 from the measured value, and mostly too low."}, "notes": ["The conductivity is a mean over directions, for the perfect lattice as it is at 0 K, whether or not that survives to this temperature.", "The force constants were fitted to the forces in 44 randomly displaced supercells, with Born charges found by perturbation theory with r²SCAN.", "The strongest bonds set the cubic forces' share, which says little of a loosely held atom.", "The carriers' medians are weighted by the heat that each mode carries, and that of the free path needn't be the product of the other two. These medians follow whichever modes still carry the heat, so more scattering can raise them.", "Branches are counted from the lowest at each wavevector.", "The phonons' mesh has 147 wavevectors, and a listed mode's share of the heat is that of all its equivalent wavevectors together. The modes nearest Γ also stand for the longer waves that the mesh misses, so their shares, and those of the lowest frequencies, depend on the mesh.", "Tunnelling between branches is in the conductivity, and is left out of the shares of the heat and of the medians.", "An element's sites are numbered in the order in which the structure lists them.", "Wavevectors q are in the reciprocal axes of the conventional cell.", "The remaining notes are on the crystal's structure and ground state.", "The gap of a halide in r²SCAN is typically 25 to 35% too narrow, by our tests."], "caution": "Some of these results are doubtful; see the notes after them.", "structure": {"cell": {"a": 5.889, "c": 14.405}, "sites": [["Rb", "2b", 0, 0, 0.25], ["Rb", "4f", "1/3", "2/3", 0.0957], ["Zn", "2a", 0, 0, 0], ["Zn", "4f", "1/3", "2/3", 0.6536], ["F", "6h", 0.5167, 0.0334, 0.25], ["F", "12k", 0.1656, 0.3312, 0.5799]], "relaxed_in": "r²SCAN", "starting_structure": "a measured one from the Crystallography Open Database"}, "values": {"conductivity_W_per_m_K": 2.0, "conductivity_by_axis_W_per_m_K": {"a": 1.9, "b": 1.9, "c": 2.0}, "isotopically_pure_conductivity_W_per_m_K": 2.0, "conductivity_in_100_nm_grains_W_per_m_K": 1.7, "conductivity_by_axis_within_one_100_nm_grain_W_per_m_K": {"a": 1.7, "b": 1.7, "c": 1.7}, "frequency_below_which_heat_is_carried_in_100_nm_grains_cm-1": {"50%": 54, "90%": 167}, "percent_of_heat_by_the_lowest_three_branches_in_100_nm_grains": 52, "lattice_thermal_diffusivity_mm2_per_s": 0.76, "isochoric_heat_capacity_MJ_per_m3_K": 2.6, "heat_carriers": {"median_free_path_nm": 14, "median_speed_km_per_s": 2.4, "median_lifetime_ps": 5.2, "percent_of_heat_capacity_that_carries_half_the_heat": 0.7}, "frequency_below_which_heat_is_carried_cm-1": {"50%": 46, "90%": 146}, "percent_of_heat_by_frequency_cm-1": {"0 to 25": 12, "25 to 50": 40, "50 to 75": 25, "75 to 100": 6, "100 to 125": 3, "125 to 150": 4, "150 to 175": 2, "175 to 200": 1, "200 to 225": 1, "225 to 250": 1, "over 250": 4}, "percent_of_heat_by_branch": {"1": 19, "2": 22, "3": 15, "4": 6, "5": 13, "6": 1, "7 to 90": 24}, "modes_that_carry_the_most_heat": [{"branch": 3, "at": "q = (1/7, 0, 0)", "equivalent_wavevectors": 6, "frequency_cm-1": 43, "speed_km_per_s": 4.5, "lifetime_ps": 9.3, "percent_of_heat": 9.3}, {"branch": 5, "at": "q = (1/7, 0, 1/3)", "equivalent_wavevectors": 12, "frequency_cm-1": 56, "speed_km_per_s": 4.2, "lifetime_ps": 5.4, "percent_of_heat": 7.9}, {"branch": 2, "at": "q = (1/7, 0, 1/3)", "equivalent_wavevectors": 12, "frequency_cm-1": 32, "speed_km_per_s": 2.5, "lifetime_ps": 13, "percent_of_heat": 6.8}, {"branch": 1, "at": "q = (1/7, 0, 1/3)", "equivalent_wavevectors": 12, "frequency_cm-1": 30, "speed_km_per_s": 2.4, "lifetime_ps": 9.9, "percent_of_heat": 4.8}, {"branch": 5, "at": "q = (0, 0, 1/3)", "equivalent_wavevectors": 2, "frequency_cm-1": 38, "speed_km_per_s": 4.8, "lifetime_ps": 13, "percent_of_heat": 4.8}, {"branch": 1, "at": "q = (1/7, 0, 0)", "equivalent_wavevectors": 6, "frequency_cm-1": 23, "speed_km_per_s": 2.4, "lifetime_ps": 15, "percent_of_heat": 4.5}, {"branch": 2, "at": "q = (1/7, 0, 0)", "equivalent_wavevectors": 6, "frequency_cm-1": 24, "speed_km_per_s": 2.5, "lifetime_ps": 14, "percent_of_heat": 4.4}, {"branch": 2, "at": "q = (1/7, 1/7, 1/3)", "equivalent_wavevectors": 12, "frequency_cm-1": 44, "speed_km_per_s": 2.2, "lifetime_ps": 5.8, "percent_of_heat": 2.0}], "heat_capacity_weighted_anharmonic_linewidth_percent_of_frequency": 4.6, "cubic_forces_at_classical_thermal_displacements_percent_of_harmonic": 26, "four_phonon_percent_of_heat_carrying_phonons_scattering": 11, "tunnelling_percent_of_conductivity": 26}, "ground_state": {"method": "r²SCAN", "program": "dft", "energy_above_hull_meV_per_atom": 0, "magnetic_order": "none"}, "notes_on_the_results": {"notes": ["The conductivity would be 10% higher without four-phonon scattering, and unchanged in the relaxation-time approximation.", "Our own correction for the longest sound waves, which phono3py's mesh samples poorly, gives 14% of the conductivity.", "The grains' walls are taken to scatter every phonon. The conductivity in grains includes 0.50 W/(m K) of tunnelling, which was calculated again with the walls' scattering added to the modes' widths. The values by axis within one grain include tunnelling.", "Tunnelling isn't calculated again for the mean values without four-phonon scattering and with one isotope of each element, but is held at 0.50 W/(m K).", "By the fitted force constants, the lowest optical mode at Γ is 51 cm⁻¹, moving the atoms mostly perpendicular to c, with 40% of its kinetic energy on Rb (40% on Rb2), 34% on Zn (18% on Zn2 and 16% on Zn1) and 26% on F (26% on F2); and the lowest mode of the waves that double the cell, at A, is 28 cm⁻¹, moving the atoms mostly perpendicular to c, with 43% of its kinetic energy on Rb (29% on Rb2 and 14% on Rb1), 31% on Zn (20% on Zn2 and 11% on Zn1) and 26% on F (19% on F2). Under 40 cm⁻¹ the fit can be off by tens of cm⁻¹, and can hide a weak instability. A mode can be low because its atoms are heavy, so these shares needn't show which atom is held most loosely.", "At 300 K its phonons are strongly damped. Heat then also shifts their frequencies, which is left out, and can change the value by a third or more.", "A separate calculation of its harmonic spectrum, by frozen waves, found no imaginary mode at its own wavevectors."]}, "run_times": {"this_property": ["Drawing of randomly displaced supercells: 4 s on 4 vCPUs (AMD EPYC).", "r²SCAN single point, 48 runs: from 11 s (90 atoms, 3 k-points) to 56 s (150 atoms, 6 k-points) on 16 vCPUs (AMD EPYC), summing to 18 min.", "r²SCAN DFPT permittivity and Born charges with their ground state (30 atoms, 32 k-points, further k-points of its own for the field's response): 26 s on 16 vCPUs (AMD EPYC).", "phono3py and FourPhonon, phonon Boltzmann transport with three-phonon scattering and randomly sampled four-phonon processes, after a fit of force constants to given forces (30 atoms, 147 three-phonon q-points): 4.2 min on 16 vCPUs (AMD EPYC).", "Together these used 6.1 vCPU-hours."]}}